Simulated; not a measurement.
{"formula": "PuPd2GeSi", "space_group": "I4mm", "property": "magnetic ground state among collinear orders", "method": {"name": "r²SCAN", "program": "dft", "known_error": "On compounds of Ce, Yb and the actinides in our tests, it told rightly whether a magnet has a net moment or is an antiferromagnet in 29 of 41, and gave moments to 30 of 43 that have no magnetic order."}, "notes": ["The moments are spins alone, and a site's is that within a sphere whose radius is about 0.4 of its atom's shortest bond.", "The values with spin–orbit coupling rest on a further run, with no atom moved and the spins started along c. All the others leave it out. A small change in an actinide's spin doesn't show that the coupling matters little.", "A partly filled 5f shell has several states in r²SCAN, and a calculation can end in one that is up to 0.1 eV per atom above the lowest, with another gap and another ranking of the magnetic orders. In our tests, r²SCAN's volumes for metals with moments on plutonium ran from 6% too small to 10% too large.", "The moments on plutonium are the spins alone, without the orbital moment, which opposes the spin and is usually as large or larger. The real moments on plutonium, and their order, may be quite different, and in many such metals they vanish. With five 5f electrons plutonium's real moment is about 1 μB at most, and with six it is zero, so a larger spin here doesn't mean a larger real moment.", "The fillings of the 5f orbitals in these states weren't compared, so some of the difference between them may not be a coupling of the spins.", "DFT can miss strong correlation in the 5f bands of plutonium, so the real states at the Fermi level may be quite different.", "r²SCAN can give a metal moments that are too large, or that the real one lacks, and can choose the wrong order."], "caution": "Some of these results are doubtful; see the notes after them.", "values": {"magnetic_order": "antiferromagnetic", "kind_of_order_is_decided_in_this_method": true, "net_moment_μB_per_formula_unit": 0.0, "site_moments_μB": {"Pu": [4.98, -4.98]}, "with_spin_orbit": {"sizes_of_spin_moments_μB": {"Pu": 4.74}}, "without_it_on_the_same_k_points": {"sizes_of_spin_moments_μB": {"Pu": 4.98}}, "list_of_orders_from_another_structure_or_filling": [{"order": "the ground state's order (spins opposed in half of the Pu–Pu pairs at 4.19 Å, half at 5.89 Å and all at 5.93 Å)", "energy_meV_per_magnetic_atom": -65}, {"order": "spins opposed in none of the Pu–Pu pairs at 4.19 Å, all at 5.89 Å and none at 5.93 Å", "energy_meV_per_magnetic_atom": -48}, {"order": "spins opposed in all of the Pu–Pu pairs at 4.19 Å, half at 5.89 Å and none at 5.93 Å", "energy_meV_per_magnetic_atom": -34}, {"order": "parallel spins", "energy_meV_per_magnetic_atom": 0}]}, "structure": {"cell": {"a": 4.201, "c": 10.155}, "sites": [["Pu", "2a", 0, 0, 0], ["Pd", "4b", 0, 0.5, 0.2445], ["Ge", "2a", 0, 0, 0.3866], ["Si", "2a", 0, 0, 0.6218]], "relaxed_in": "r²SCAN", "starting_structure": "a guess, made by putting other elements into another crystal's structure, and relaxing or resizing it with learned potentials"}, "ground_state": {"method": "r²SCAN", "program": "dft", "energy_above_hull_meV_per_atom": 0}, "notes_on_the_results": {"notes": ["By their coarse meshes of k-points, the list's energies can be several meV off.", "Spins are opposed in half of the Pu–Pu pairs at 4.20 Å and in half at 5.88 Å. The spins form alternating (101) layers, 3.9 Å apart.", "This is the lowest state found from four collinear starts. The list's distances and energies, per Pu, are from rougher runs with fewer k-points, on the structure to which parallel spins first relaxed. With the two compared states relaxed and with the full k-points, this state lies 25 meV per Pu below parallel spins.", "Parallel spins gain 58 meV per Pu by a distortion that changes the crystal's symmetry, to which an opposed order led, and the comparison allows for that. Much of that gain may come from another filling of the f orbitals, and not from the atoms' moves.", "In its magnetic order, a distortion strains the crystal by up to 0.4% and shifts atoms by up to 0.03 Å, which is averaged out in the structure that is given.", "The list is from before parallel spins gained 58 meV per Pu, so its differences hold much of that gain, and aren't couplings of the spins."]}}